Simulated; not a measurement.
{"formula": "Hf2GeAs", "space_group": "P4/mmm", "property": "plasma frequency and Fermi velocity", "method": {"name": "r²SCAN", "program": "The DFT code and BoltzTraP2 26.3.1", "known_error": "In our tests on 28 metals, its plasma frequencies missed the measured ones by 13% in the median and were mostly too high, most of all in the magnets Fe and FeSn, at 1.7 and 2.6 times the measured."}, "notes": ["BoltzTraP2 interpolated the bands from 245 irreducible k-points. The sums over the Fermi surface are at 300 K, without spin–orbit coupling. The plasma frequency is Drude's, unscreened. All electrons are taken to have one mean free path λ, which isn't calculated. Correlations that make electrons heavier are left out."], "structure": {"cell": {"a": 3.825, "c": 5.403}, "sites": [["Hf", "1a", 0, 0, 0], ["Hf", "1d", 0.5, 0.5, 0.5], ["Ge", "1b", 0, 0, 0.5], ["As", "1c", 0.5, 0.5, 0]], "relaxed_in": "r²SCAN", "starting_structure": "a calculated one from the Alexandria database"}, "values": {"plasma_frequency_eV": 5.12, "rms_fermi_velocity_1e5_m_per_s": 7.45, "resistivity_times_mean_free_path_1e-16_ohm_m2": 14.4, "lowest_plasma_frequency_eV": 5.0, "highest_plasma_frequency_eV": 5.36, "resistivity_times_mean_free_path_along_best_axis_1e-16_ohm_m2": 13.5, "resistivity_times_mean_free_path_along_worst_axis_1e-16_ohm_m2": 14.9}, "ground_state": {"method": "r²SCAN", "program": "dft", "energy_above_hull_meV_per_atom": 23, "magnetic_order": "none"}, "notes_on_the_results": {"notes": ["The plasma frequency is 5.00 eV in the ab plane and 5.36 along c, with a root mean square of 5.12. On their own k-mesh, these sums have 0.36 states per eV and atom at the Fermi level.", "The resistivity times λ is 14.9 × 10⁻¹⁶ Ω m² in the ab plane and 13.5 along c, with a harmonic mean of 14.4."]}, "run_times": {"this_property": ["r²SCAN single point with band energies, 3 runs (4 atoms, 500 k-points): from 9 s (bands at 100 k-points) to 21 s (bands at 320 k-points) on 4 vCPUs (Intel Xeon), summing to 42 s.", "BoltzTraP2, band interpolation and Boltzmann transport, 2 runs (4 atoms, 5 bands): 8 s (100 irreducible k-points) and 9 s (245 irreducible k-points) on 4 vCPUs (AMD EPYC).", "Together these used 3.9 vCPU-minutes."]}}